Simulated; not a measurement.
{"molecule": "CCl2BrI", "what": "The cross section and rate for the ionisation of bromodichloroiodomethane by electrons, with its polarisability, in the gas", "formula": "CBrCl2I", "about": "Each species is calculated as one molecule in vacuum, in its lowest form found. Molecules are chosen to fill series, and some have never been made.", "series": ["The ions of CBrIX2, in the gas", "The ions of CCl2IX, in the gas", "The ions of CCl2BrX, in the gas", "The ions of CClₙBrI, in the gas"], "method": {"structure": "The lowest form found of the neutral, a singlet, from starts that the learned potential OrbMol-v2 proposed. It was relaxed in ωB97X-D3(BJ), in PySCF.", "cross_section": "The binary-encounter-Bethe (BEB) model of Kim and Rudd (Phys. Rev. A 50, 3954), a formula with no fitted constant, on the binding and kinetic energies of Hartree–Fock orbitals from PySCF 2.15.1. Those are in def2-TZVP. The level with the largest share (92%) of the orbital that ωB97X-D3(BJ)'s ion lacks is moved to ωB97M-V's vertical ionisation energy, as is any that lies above that, and the others keep Hartree–Fock's energies, which are often too deep. The rates depend strongly on those levels, so they're rougher than the peak. It's the total over all the ions that a collision gives, but leaves out excitation followed by autoionisation. Orbitals of like energies are listed together. Atoms beyond Ne have that basis uncontracted, and SBKJC core potentials, after Huo and Kim (Chem. Phys. Lett. 319, 576). Ionisation from those cores is left out.", "on_G₀W₀'s_levels": "The same sum, on ωB97X-D3(BJ)'s orbitals in that basis, with their binding energies from PySCF's G₀W₀ (density-fitted, by analytic continuation), and with no level moved. Each estimates a band of the photoelectron spectrum, without spin–orbit coupling, though beyond about 20 eV a real band often breaks up into satellites. Levels that DFT puts deeper than 40 eV only keep DFT's energies, and are marked so. A level's make-up is Löwdin's, in the free atoms' orbitals.", "dipole_and_polarisability": "ωB97M-V without its VV10 term, in PySCF, with all electrons in x2c-TZVPPall and diffuse functions. The polarisability is the electronic part alone, from the dipole in small static fields."}, "checks_against_measurements": ["On 13 measured peak cross sections of main-group molecules (etchants, CO2 and halides of Si, Ga, Ge and Sn), BEB on Hartree–Fock's levels is off by a mean of 1.54 Å² (20.6%), and it misses the limits that were set beforehand (20% in values, 50% in their differences, and 85% of those with the right sign). Its mean signed error is -9.8%, and its largest is 3.71 Å². Its differences between related molecules are 38% off, and 10 of the 11 that are clearly not zero have the right sign. On those 13, BEB on G₀W₀'s levels is off by 22.7%, and misses the limits too. On 7 more (alcohols, oxides of nitrogen and C2H2), which are too few to judge, the two are off by 12.5% and 20.6%, or 16.1% and 19.5% with a rough value for SiMe4.", "The rates, and the cross sections away from the peak, aren't checked.", "On 240 measured photoelectron bands up to 20 eV, of 50 small closed-shell molecules with no metal (matched in order), G₀W₀ is off by a mean of 0.24 eV (1.6%) and at most 1.0 eV, which passes the limit of 3% that was set beforehand. On 58 measured first bands of closed shells, many with heavy atoms, G₀W₀ is off by a mean of 0.15 eV (1.3%) and at most 0.5 eV, which passes the limit of 3% that was set beforehand. Radicals' aren't checked.", "On 16 measured polarisabilities (of hydrides, halides, three metallocenes and OsO4), ωB97M-V is off by a mean of 0.31 Å³ (3.6%), which passes the limit of 6% that was set beforehand, as do its trends. It had no case like this one, so this counts as unchecked."], "vertical_ionisation_energy_eV": {"ωB97M-V": 9.72, "PBE0-D3(BJ)": 9.52, "r²SCAN-D4": 9.38, "B2GP-PLYP-D3(BJ)": 9.68, "CCSD(T)": 9.75}, "Hartree–Fock_orbitals_[binding_eV,kinetic_eV,electrons]": [[10.4, 15.9, 2, "moved to the ionisation energy"], [10.6, 15.7, 2], [11.7, 21.7, 4], [12.2, 23.2, 2], [12.8, 25.1, 2], [13.7, 22.4, 4], [16.5, 20.8, 2], [17.0, 23.3, 2], [17.3, 26.1, 2], [21.8, 27.0, 2], [25.8, 14.5, 2], [29.2, 15.1, 2], [30.6, 16.2, 2], [33.8, 19.7, 2], [312.0, 436.5, 2]], "BEB_cross_section_Å²": {"10 eV": 0.0566, "12 eV": 0.774, "15 eV": 3.11, "20 eV": 7.07, "30 eV": 12.2, "50 eV": 15.9, "70 eV": 16.3, "100 eV": 15.4, "200 eV": 11.7, "500 eV": 6.62, "1000 eV": 3.95}, "its_peak": {"eV": 66, "Å²": 16.3}, "BEB_rate_coefficient_for_Maxwellian_electrons_m³_per_s": {"kT = 2 eV": {"value": 4.8e-16, "with_the_methods'_highest_and_lowest_ionisation_energies": [4.8e-16, 5.3e-16]}, "kT = 3 eV": {"value": 3.9e-15, "with_the_methods'_highest_and_lowest_ionisation_energies": [3.9e-15, 4.2e-15]}, "kT = 5 eV": {"value": 2.5e-14, "with_the_methods'_highest_and_lowest_ionisation_energies": [2.5e-14, 2.6e-14]}, "kT = 10 eV": {"value": 1.2e-13, "with_the_methods'_highest_and_lowest_ionisation_energies": [1.2e-13, 1.3e-13]}}, "on_G₀W₀'s_levels": {"G₀W₀_levels_[binding_eV,kinetic_eV,electrons,make-up]": [[10.1, 16.7, 4, "77% I 5p"], [11.1, 22.2, 4, "51% Br 4p, 32% Cl 3p"], [11.6, 22.5, 2, "47% Cl 3p, 35% Br 4p"], [12.0, 24.2, 2, "80% Cl 3p"], [12.8, 22.1, 4, "78% Cl 3p"], [15.4, 21.4, 2, "31% C 2p, 29% Cl 3p"], [15.8, 24.0, 2, "31% Cl 3p, 30% C 2p"], [16.2, 26.5, 2, "55% Cl 3p, 27% C 2p"], [19.6, 28.5, 2, "23% Cl 3p, 22% Cl 3s"], [22.6, 13.9, 2, "64% I 5s"], [25.2, 15.2, 2, "64% Br 4s"], [26.0, 16.5, 2, "79% Cl 3s, 20% C 2p"], [28.6, 20.4, 2, "44% Cl 3s, 33% C 2s"], [285.6, 436.0, 2, "100% C 1s", "DFT's"]], "BEB_cross_section_Å²": {"12 eV": 0.976, "15 eV": 3.76, "20 eV": 8.19, "30 eV": 13.8, "50 eV": 17.7, "70 eV": 18.0, "100 eV": 16.9, "200 eV": 12.7, "500 eV": 7.16, "1000 eV": 4.26}, "its_peak": {"eV": 63, "Å²": 18.1}, "BEB_rate_coefficient_for_Maxwellian_electrons_m³_per_s": {"kT = 2 eV": 5.7e-16, "kT = 3 eV": 4.7e-15, "kT = 5 eV": 2.9e-14, "kT = 10 eV": 1.4e-13}, "agreement": "Its first level, at 10.01 eV, is 1% above ωB97M-V's vertical ionisation energy without its spin–orbit shift. Its peak is 11% above that on Hartree–Fock's levels, and its rate at kT = 3 eV is 19% above theirs."}, "in_ωB97M-V": {"dipole_moment_D": 0.44, "mean_polarisability_Å³": 14.3}, "atoms_in_ωB97X-D3(BJ)_Å": "C 0.000 0.000 0.000; Cl 1.280 -0.960 -0.724; Cl 0.526 1.669 0.147; Br -0.413 -0.695 1.749; I -1.744 -0.096 -1.218", "run_times": ["ωB97X-D3(BJ) relaxations of a neutral species, with its vibrations, and its single points in four functionals and with spin–orbit coupling, and its ions at that structure, its Hartree–Fock orbitals and its dipole in small fields, in PySCF (5 atoms): 343 s on 8 vCPUs (AMD EPYC).", "ωB97X-D3(BJ) single points of a neutral and its cation, with the neutral's Hartree–Fock orbitals and G0W0 levels, in PySCF (5 atoms): 91 s on 4 vCPUs (AMD EPYC)."]}